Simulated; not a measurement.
{"formula": "GeN2Br2", "space_group": "C2/m", "property": "band gap", "method": {"name": "HSE06, without phonons or spin–orbit coupling, but for the values that name the coupling", "program": "dft", "known_error": "In our tests on 150 semiconductors to which it gave 1 to 4 eV, HSE06 missed the measured gap by 0.3 eV on average, and was up to about 1 eV too narrow in ionic ones."}, "notes": ["HSE06's band edges were sought on its k-mesh, at points where the ground state's bands lie at or near their edges, and where its own levels pointed to a narrower gap. So a place that symmetry doesn't fix is usually taken from those bands, and is only rough.", "Coordinates of k are in the reciprocal axes of the conventional cell."], "structure": {"cell": {"a": 6.896, "b": 3.98, "c": 9.66, "beta": 98}, "sites": [["Ge", "2a", 0, 0, 0], ["N", "4i", 0.0584, 0, 0.467], ["Br", "4i", 0.3661, 0, 0.1691]], "relaxed_in": "r²SCAN+rVV10", "starting_structure": "a calculated one from the Alexandria database"}, "values": {"band_gap_eV": 3.16, "gap_type": "indirect", "valence_top_at": "near k = (0.35, 0.1, 0.24)", "conduction_bottom_at": "zone-boundary point k = (0, 0, 0.5)", "least_direct_gap_eV": 3.59, "least_direct_gap_at": "zone-boundary point k = (0, 0, 0.5)", "band_gap_with_spin_orbit_eV": 3.13}, "ground_state": {"method": "r²SCAN+rVV10", "program": "dft", "energy_above_hull_meV_per_atom": 62, "band_gap_eV": 2.64, "magnetic_order": "none"}, "notes_on_the_results": {"notes": ["The gap with spin–orbit coupling is HSE06's, less the 0.03 eV that the coupling takes from the gap in r²SCAN on this structure."]}, "run_times": {"this_property": ["HSE06 single point with band energies (5 atoms, 72 k-points, bands at 3 k-points): 17 s on 16 vCPUs (Intel Xeon).", "r²SCAN single point, 2 runs (5 atoms): 5 s (72 k-points) and 10 s (288 k-points) on 4 vCPUs (Intel Xeon).", "r²SCAN single point with band energies, 2 runs (5 atoms, 72 k-points): 6 s (bands at 32 k-points) and 10 s (bands at 141 k-points) on 4 vCPUs (Intel Xeon).", "r²SCAN+SOC single point with band energies (5 atoms, 72 k-points, with a search for the band edges over many further k-points): 4 s on 16 vCPUs (Intel Xeon).", "Together these used 7.7 vCPU-minutes.", "Of these, the runs added for a study of the band edges with spin–orbit coupling (methods run: r²SCAN, r²SCAN+SOC) used 3.1 vCPU-minutes.", "A calculation may also rest on runs that weren't added for it."]}}